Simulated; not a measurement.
{"title": "Diffusion of K through ε-TaN, by Ta vacancies", "series": ["Guests in ε-TaN, on the Ta site", "K in conducting nitrides, on a metal's site"], "method": "Plane-wave PAW DFT in our DFT code, in a neutral periodic cell of the ideal crystal, of fixed size, at 0 K, with no zero-point energy or spin–orbit coupling. The learned potential PET-OMat-S 1.0 proposed starting structures, and gives none of the values. r²SCAN relaxed them with quicker settings: a 2×2×2 k-mesh, a smearing of 0.2 eV, coarser grids, larger cores for a host's late metals, and plane waves that fade out around 390 eV. r²SCAN's energies are single points at those structures, on a 5×4×4 mesh (interpolated from a coarser one) with that cutoff at 510 eV and a search for lower electronic and magnetic states, and are extrapolated from a smearing of 0.1 eV to none. PBEsol, RPBE and optB86b-vdW gave single points on the coarse mesh, with spin only where r²SCAN has moments and with those structures stretched to each one's own lattice, and take r²SCAN's correction for the mesh. Tantalum has 13 valence electrons.", "search": "The potential found 27 forms and tried 127 paths between them. r²SCAN then made 19 relaxations, screened the saddles that could matter by single points, and made 9 climbing-image elastic bands, from bent starts. No saddle's vibrations were calculated. The search allows one vacancy, within 6.1 Å of the guest, and at most one host atom on a wrong site, so it leaves out clusters of vacancies. This is diffusion through the perfect lattice, while in a real film grain boundaries are often much faster.", "definitions": "The migration barrier is the highest saddle of the lowest path found on which the guest can travel without end, over the defect's lowest form. The pair has to travel as a whole, so the vacancy must also get round the guest, or leave it and come back. A binding energy is positive where the two attract. The activation energies are the highest saddle over the lone guest on its site, with and without the cost of making the vacancy, and hold at low temperature while few guests are paired. But where a vacancy costs less than the binding energy, most guests on these sites are paired in equilibrium, so the one with equilibrium vacancies counts from the pair, and equals the migration barrier. Clusters aren't allowed for. A guest that prefers another sort of site has to pay that difference too. A removed host atom goes to a reservoir at either of two limits. Each is where the host meets that pure element (body-centred cubic Ta; N₂ gas) or, if that comes first, where the other element's vacancies cost nothing. Each method has its own limits, which are named as in r²SCAN. These are outer bounds, which ignore antisites, the host's other compounds and any that the guest would form. A relaxation volume is by how much the defect would swell the crystal at a fixed shape (which the bulk modulus also assumes), and directions are on the conventional cell's three axes.", "known_errors": "Against measurements, the main method's activation energies with equilibrium vacancies, taken at a pure element's chemical potential or midway between the two and not at these records' narrower limits, were 51% off on average (2.25 eV, and at worst 101% too high, for Mo in MoSi₂) for 10 cases in TiC, ZrC, NbC, NiAl, MoSi₂, TiSi₂, CoSi₂ and TiN, and 9 were too high. That misses our mark for the values. The other functionals erred alike. The cell's size and the search's limits explain a part. The rest, which wasn't tested, is probably that real samples are off stoichiometry, and diffuse by clusters of defects or along boundaries. So diffusion in a real film may be many decades faster. The barrier wasn't checked apart from the other terms. In tests, a final mesh 1.6 times as dense moved 9 barriers by 0.01 eV on average (0.4% of their size, and 0.03 eV at most), and 21 vacancies' formation energies by 0.03 eV on average (1.4% of their size, and 0.13 eV at most). Cells of twice the size moved 14 barriers by 0.09 eV on average (3.0% of their size, and 0.39 eV at most), and 12 vacancies' formation energies by 0.07 eV on average (2.3% of their size, and 0.29 eV at most). VASP in our DFT code's place moved 7 barriers by 0.01 eV on average (0.3% of their size, and 0.02 eV at most), and 4 vacancies' formation energies by 0.01 eV on average (0.3% of their size, and 0.02 eV at most). The search can miss a lower path or form. Of 53 routes that a test searched again, twice as hard and with other potentials, 4 ended with a saddle or a resting form over 0.1 eV lower, and 2 with one that much higher, by up to 23% of the barrier. Binding energies are less sure in proportion. The denser mesh moved 7 of them by 0.03 eV on average (9% of their size, and 0.06 eV at most), and the larger cells moved 10 by 0.04 eV (10%, and 0.14 eV at most).", "host": {"name": "ε-TaN", "structure": "the hexagonal ε phase", "space_group": "P-62m (189)", "r²SCAN lattice constants, Å": [5.201, 5.201, 2.909], "r²SCAN bulk modulus, GPa": 324, "supercell": "270 sites, at least 14.55 Å from their images", "formation energy, eV per atom": {"r²SCAN": -1.35, "PBEsol": -1.34, "RPBE": -0.98, "optB86b-vdW": -1.34}, "r²SCAN mean Bader charges, e": {"Ta": 1.72, "N": -1.72}, "r²SCAN chemical potentials, in eV from the pure elements'": {"Ta-rich": {"Ta": 0.0, "N": -2.7}, "N-rich": {"Ta": -2.7, "N": 0.0}}}, "values": {"migration barrier, eV": {"r²SCAN": 5.34, "PBEsol": 5.57, "RPBE": 4.91, "optB86b-vdW": 5.23}, "vacancy's formation energy, eV": {"against pure Ta": {"r²SCAN": 2.78, "PBEsol": 2.95, "RPBE": 2.15, "optB86b-vdW": 2.82}, "Ta-rich": {"r²SCAN": 2.78, "PBEsol": 2.95, "RPBE": 2.15, "optB86b-vdW": 2.82}, "N-rich": {"r²SCAN": 0.08, "PBEsol": 0.26, "RPBE": 0.19, "optB86b-vdW": 0.14}}, "activation energy with equilibrium vacancies, eV": {"Ta-rich": {"r²SCAN": 6.99, "PBEsol": 7.43, "RPBE": 6.11, "optB86b-vdW": 7.04}, "N-rich": {"r²SCAN": 5.34, "PBEsol": 5.57, "RPBE": 4.91, "optB86b-vdW": 5.23}}, "binding energy of the lowest pair, eV": {"r²SCAN": 1.12, "PBEsol": 1.09, "RPBE": 0.95, "optB86b-vdW": 1.01}, "activation energy at a fixed concentration of vacancies, eV": {"r²SCAN": 4.21, "PBEsol": 4.48, "RPBE": 3.95, "optB86b-vdW": 4.22}, "the path's highest hop that moves the guest": {"in which": "the guest moves 1.2 Å", "its top over the lowest pair, eV": {"r²SCAN": 1.81, "PBEsol": 2.1, "RPBE": 1.5, "optB86b-vdW": 1.86}}, "directions": "That barrier is for travel within the (0 0 1) plane or any equivalent. A vacancy that goes further than 6.1 Å from the guest wasn't tried, and might open more directions at that barrier.", "migration barrier in all three dimensions (an upper bound), eV": {"r²SCAN": 6.72, "PBEsol": 6.81, "RPBE": 6.13, "optB86b-vdW": 6.54}, "agreement": "r²SCAN, PBEsol, RPBE and optB86b-vdW put the migration barrier from 4.91 to 5.57 eV, a spread of 12% of r²SCAN's value."}, "rates": {"about": "Each is log₁₀ of a rate in s⁻¹, as ν exp(−E/kT) with that functional's energy. ν is 3.4 THz, the frequency in a sine-shaped well of the limiting hop's r²SCAN height, length and mass. That leaves out the entropy and the number of equivalent hops, which can add two or more decades, and an error of 0.1 eV is 0.75 decades at 400 °C.", "one pair's passages over the highest saddle": {"100 °C": {"r²SCAN": -59.6, "PBEsol": -62.7, "RPBE": -53.8, "optB86b-vdW": -58.1}, "400 °C": {"r²SCAN": -27.4, "PBEsol": -29.2, "RPBE": -24.2, "optB86b-vdW": -26.6}, "800 °C": {"r²SCAN": -12.5, "PBEsol": -13.6, "RPBE": -10.5, "optB86b-vdW": -12.0}}}, "the lowest form, in r²SCAN": {"form": "The guest lies off the sites, 1.45 Å from the nearest. Empty sites: Ta (1.5 Å from the guest), Ta (1.5 Å from the guest).", "guest's nearest atoms' distances, Å": {"N": [2.58, 2.58, 2.58, 2.58, 2.58, 2.58], "Ta": [3.08, 3.08, 3.09, 3.09, 3.09, 3.09]}, "guest's Bader charge, e": 0.69, "guest's Bader volume, Å³": 14.2, "guest's moment, μB": 0.0, "relaxation volume, Å³": 1.1, "atoms around the guest (x y z from it, Å)": "N -1.08 -1.87 1.41; N -1.08 1.87 1.41; N 2.16 0.00 1.41; N -1.08 1.87 -1.41; N 2.16 0.00 -1.41; N -1.08 -1.87 -1.41; Ta -2.64 1.59 0.00; Ta -2.64 -1.59 0.00; Ta -0.05 -3.09 0.00; Ta -0.05 3.09 0.00; Ta 2.70 -1.50 0.00; Ta 2.70 1.50 0.00; N -3.13 0.00 1.42; N 1.57 -2.71 1.42; N 1.57 2.71 1.42; N -3.13 0.00 -1.43; N 1.57 2.71 -1.43; N 1.57 -2.71 -1.43"}, "the highest saddle, in r²SCAN": {"on a hop in which": "an atom of Ta moves 2.87 Å", "that atom's nearest atoms' distances, Å": {"N": [1.92, 1.92, 2.46, 2.47]}, "guest's nearest atoms' distances, Å": {"N": [2.33, 2.33, 2.33, 2.33, 2.33, 2.33], "Ta": [2.91, 2.91, 2.98, 3.02]}, "guest's Bader charge, e": 0.58, "guest's Bader volume, Å³": 11.2, "guest's moment, μB": 0.0, "relaxation volume, Å³": 7.6, "atoms around the guest (x y z from it, Å)": "N 1.65 0.38 -1.59; N 1.65 0.38 1.59; N -0.53 -1.62 -1.58; N -0.53 -1.62 1.58; N -1.08 1.31 -1.59; N -1.08 1.31 1.59; Ta 0.01 0.00 -2.91; Ta 0.01 0.00 2.91; Ta -2.58 1.50 0.00; Ta 2.62 1.50 0.00; Ta 0.10 -3.03 0.00; Ta 2.56 -1.40 -1.52; Ta 2.56 -1.40 1.52; Ta -2.54 -1.53 -1.47; Ta -2.54 -1.53 1.47; Ta 0.02 2.99 -1.47; Ta 0.02 2.99 1.47"}, "path": {"about": "Energies here are r²SCAN's with the quicker settings, over form A, which is the lowest with the final ones. These hops can be repeated without end, and each round advances the guest by 2.6 Å along [0 1 0] on average.", "forms": {"A": {"energy, eV": 0.0, "form": "The guest lies off the sites, 1.45 Å from the nearest. Empty sites: Ta (1.5 Å from the guest), Ta (1.5 Å from the guest)."}, "B": {"energy, eV": 1.48, "form": "The guest is on a site of Ta, 0.38 Å from its centre. Empty site: Ta (2.6 Å from the guest)."}, "C": {"energy, eV": 1.54, "form": "The guest lies off the sites, 1.57 Å from the nearest. Empty sites: Ta (1.6 Å from the guest), Ta (1.6 Å from the guest)."}, "D": {"energy, eV": 1.71, "form": "The guest is on a site of Ta, 0.0 Å from its centre. Empty site: Ta (5.2 Å from the guest)."}, "E": {"energy, eV": 1.55, "form": "The guest is on a site of Ta, 0.01 Å from its centre. Empty site: Ta (6.0 Å from the guest)."}, "F": {"energy, eV": 1.66, "form": "The guest is on a site of Ta, 0.03 Å from its centre. Empty site: Ta (5.2 Å from the guest)."}}, "hops": [{"from": "B", "to": "C", "in which": "the guest moves 1.2 Å", "top, eV": 1.67}, {"from": "C", "to": "B", "in which": "the guest moves 1.2 Å", "top, eV": 1.67}, {"from": "B", "to": "D", "in which": "an atom of Ta moves 2.84 Å", "top, eV": 5.01}, {"from": "D", "to": "E", "in which": "an atom of Ta moves 2.87 Å", "top, eV": 5.16}, {"from": "E", "to": "F", "in which": "an atom of Ta moves 2.84 Å", "top, eV": 5.11}, {"from": "F", "to": "B", "in which": "an atom of Ta moves 2.85 Å", "top, eV": 4.69}]}, "run_times": ["r²SCAN relaxation of the perfect supercell, in our DFT code (270 atoms): 568 s on 16 vCPUs (AMD EPYC).", "r²SCAN single points at the full cutoff, on the fine mesh with a search for lower electronic states, and on the coarse mesh, in our DFT code, 2 runs (269 to 270 atoms): 63 to 91 s each on one H200.", "single points in PBEsol, RPBE, optB86b-vdW, in our DFT code, 2 runs (269 to 270 atoms): 1,193 to 1,600 s each on 8 vCPUs (AMD EPYC, Intel Xeon).", "relaxations of a reference crystal or molecule in each functional, in our DFT code, 8 runs (1 to 6 atoms): 5 to 84 s each on 8 vCPUs (AMD EPYC, Intel Xeon).", "a search for forms and paths with the learned potential PET-OMat-S 1.0, which only proposes structures (269 atoms): 4,973 s on 8 vCPUs (AMD EPYC).", "a stretch of the search for the lowest path, which is many r²SCAN relaxations and elastic bands, in our DFT code (269 atoms): 895 s on one H100.", "r²SCAN single points at the full cutoff, on the fine mesh with a search for lower electronic states, and on the coarse mesh, in our DFT code, 7 runs (269 to 270 atoms): 84 to 98 s each on one H100.", "single points in PBEsol, RPBE, optB86b-vdW, in our DFT code, 2 runs (269 to 270 atoms): 24 to 104 s each on one H100.", "a search for single sites' forms with the learned potential PET-OMat-S 1.0, which only proposes structures, 2 runs (269 to 270 atoms): 414 to 2,452 s each on 4 vCPUs (AMD EPYC, Intel Xeon).", "r²SCAN relaxations of one site, in our DFT code, 2 runs (269 to 270 atoms): 1,104 to 1,953 s each on 8 vCPUs (AMD EPYC, AMD EPYC 9755)."]}